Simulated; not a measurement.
{"formula": "K2PdH4", "space_group": "I4/mmm", "property": "Seebeck coefficient against doping and temperature", "of": {"carriers": "holes"}, "method": {"name": "Boltzmann equation at a constant relaxation time, on HSE06's bands with spin–orbit coupling, as our own script fitted them to its levels and r²SCAN's", "program": "The DFT code and BoltzTraP2 26.3.1", "known_error": "In our only tests with gaps over 1 eV in r²SCAN, on three oxides and TiCoSb, whose gaps reach 2.2 eV, it fell short of all 14 measured coefficients, typically by a third."}, "notes": ["BoltzTraP2 interpolated the bands from 94 k-points that symmetry leaves distinct, and misses further points near the edges by about 1 meV.", "Each mass is that of one parabolic band with as many holes and the same conductivity or Seebeck coefficient.", "The values without an axis are for grains of all orientations side by side.", "While one sign of carrier conducts, the coefficient depends on how the relaxation time changes with energy, and not on its length. The second set of values has scattering in proportion to the density of states, which in doped crystals missed measurements by more, nearly always falling short, and sometimes had the wrong sign.", "Doping only moves the Fermi level in the static crystal's bands, which is crude at 10²¹ per cm³. Phonon drag and polarons are left out, and whether the crystal can be so doped or so heated isn't calculated.", "The remaining notes are on the crystal's structure and ground state.", "The gap in r²SCAN is typically 20 to 30% too narrow, by our tests."], "caution": "Some of these results are doubtful; see the notes after them.", "values": {"net_doping_per_cm3": [1e+18, 1e+19, 1e+20, 1e+21], "seebeck_coefficient_microvolt_per_K": {"300 K": [778, 580, 382, 189], "600 K": [832, 634, 435, 236], "900 K": [849, 651, 452, 252]}, "seebeck_coefficient_with_scattering_by_density_of_states_microvolt_per_K": {"300 K": [743, 545, 347, 160], "600 K": [868, 670, 472, 283], "900 K": [912, 714, 516, 319]}, "seebeck_coefficient_by_axis_microvolt_per_K": {"a": {"300 K": [837, 639, 440, 244], "600 K": [877, 678, 480, 279], "900 K": [883, 685, 486, 285]}, "c": {"300 K": [758, 559, 361, 166], "600 K": [803, 605, 406, 205], "900 K": [820, 621, 422, 221]}}, "conductivity_over_relaxation_time_1e18_per_ohm_m_s": {"300 K": [0.0039, 0.039, 0.39, 3.5], "600 K": [0.0026, 0.026, 0.26, 2.4], "900 K": [0.0021, 0.021, 0.2, 2.0]}, "conductivity_over_relaxation_time_by_axis_1e18_per_ohm_m_s": {"a": {"300 K": [0.0015, 0.015, 0.15, 1.5], "600 K": [0.0015, 0.015, 0.15, 1.5], "900 K": [0.0015, 0.015, 0.15, 1.4]}, "c": {"300 K": [0.0087, 0.087, 0.86, 7.4], "600 K": [0.0047, 0.047, 0.47, 4.3], "900 K": [0.0033, 0.033, 0.32, 3.0]}}, "fermi_level_below_the_valence_band_top_eV": {"300 K": [-0.18, -0.12, -0.06, 0.0], "600 K": [-0.42, -0.3, -0.18, -0.05], "900 K": [-0.66, -0.48, -0.3, -0.12]}, "conductivity_mass_in_electron_masses": {"300 K": [7.2, 7.2, 7.3, 8.1], "600 K": [11, 11, 11, 12], "900 K": [14, 14, 14, 14]}, "seebeck_mass_in_electron_masses": {"300 K": [9.1, 9.0, 9.0, 8.7], "600 K": [6.9, 6.9, 6.8, 6.5], "900 K": [5.2, 5.2, 5.2, 5.0]}, "highest_power_factor_over_relaxation_time_1e10_W_per_m_K2_s": {"300 K": 12, "600 K": 14, "900 K": 12}, "doping_at_that_power_factor_per_cm3": {"300 K": 1e+21, "600 K": 1e+21, "900 K": 1e+21}, "seebeck_coefficient_at_that_power_factor_microvolt_per_K": {"300 K": 189, "600 K": 236, "900 K": 252}, "gap_of_these_bands_eV": 3.87}, "structure": {"cell": {"a": 5.833, "c": 7.614}, "sites": [["K", "4d", 0, 0.5, 0.25], ["Pd", "2a", 0, 0, 0], ["H", "8h", 0.1996, 0.1996, 0]], "relaxed_in": "r²SCAN", "starting_structure": "a calculated one from the Materials Project"}, "ground_state": {"method": "r²SCAN", "program": "dft", "energy_above_hull_meV_per_atom": 0, "magnetic_order": "none"}, "notes_on_the_results": {"notes": ["The holes are so heavy that they may hop rather than move in bands, which the calculation assumes.", "The bands are r²SCAN's, corrected by a fit to HSE06's own levels at 79 k-points. Near the edges the fit misses a point that is left out of it by about 13 meV, on average.", "The bands have a gap of 3.87 eV, against a gap of 3.00 eV in r²SCAN with spin–orbit coupling.", "Within 0.3 eV of their top, the valence bands have maxima at the zone-boundary point k = (0, 0, 1) (one valley). Here k is in the reciprocal axes of the conventional cell. Valleys with a barrier of under 15 meV between them count as one.", "The highest power factor is sought among the dopings of 10¹⁷ to 10²¹ per cm³ that give the coefficient the carriers' own sign, and leave the Fermi level within 0.5 eV of the gap. At 300, 600 and 900 K it is still rising at one of those limits."]}, "run_times": {"this_property": ["r²SCAN+SOC single point with band energies, 2 runs (7 atoms, 75 k-points): 9 s (bands at 40 k-points) and 12 s (bands at 90 k-points) on 16 vCPUs (AMD EPYC).", "r²SCAN+SOC single point with band energies, 3 runs (7 atoms, 75 k-points): from 8 s to 10 s (both of those: bands at 7 k-points) on 4 vCPUs, summing to 26 s.", "Gaussian-process model of a hybrid's correction to the bands, 4 runs: 1 to 2 s each on 4 vCPUs (AMD EPYC), summing to 6 s.", "HSE06+SOC single point with band energies, 3 runs (7 atoms, 75 k-points, light settings): from 31 s (bands at 20 k-points) to 34 s (bands at 27 k-points) on 16 vCPUs (AMD EPYC), summing to 97 s.", "BoltzTraP2, band interpolation and Boltzmann transport (7 atoms, 6 bands, 94 irreducible k-points): 6 s on 4 vCPUs (AMD EPYC).", "BoltzTraP2, band interpolation and search for valleys (7 atoms, 6 bands, 94 irreducible k-points): 3 s on 4 vCPUs (AMD EPYC).", "Together these used 34 vCPU-minutes."]}}